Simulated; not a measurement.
{"formula": "Na2MgPuS4", "space_group": "P2/m", "property": "electric field gradients and quadrupole couplings", "method": {"name": "r²SCAN", "program": "dft", "known_error": "In our tests on 74 crystals, none a known magnet or with a U, 83 quadrupole couplings lay typically 10% from the measured ones, but small ones can be far off, and in four salts with nearly degenerate d orbitals Fe's Mössbauer splittings were mostly 1.6 to 3 times too large."}, "notes": ["The gradients are for atoms at rest. Vzz is the tensor's principal value of largest size. A coupling is the size of eQVzz/h, for the isotope's tabulated quadrupole moment Q (Stone, IAEA, INDC(NDS)-0833, 2021). A site's number counts its element's sites in the structure's order.", "Spin–orbit coupling is left out, which can move the gradients at and beside Pu. In our tests it moved some heavy elements' by next to nothing, and Bi's in Bi₂Se₃ by over half.", "The gradients are those of the magnetic state, whose order, uneven filling of the orbitals or slight distortion can give a site a gradient or an asymmetry that the structure's symmetry forbids. Where it makes a site's atoms differ, the largest is given. An NQR line leaves out the hyperfine field of that order, which would split it.", "The remaining notes are on the crystal's structure and ground state.", "A partly filled 5f shell has several states in r²SCAN, and a calculation can end in one that is up to 0.1 eV per atom above the lowest, with another gap and another ranking of the magnetic orders.", "r²SCAN puts the filled 5f levels of plutonium too high and the empty ones too low, so the real gap may be much wider than r²SCAN's.", "r²SCAN can choose the wrong magnetic order, or give one to a crystal that really has none."], "caution": "The crystal's structure or ground state is in some doubt; see the notes after the results.", "structure": {"cell": {"a": 6.615, "b": 3.949, "c": 6.955, "beta": 108.64}, "sites": [["Na", "1a", 0, 0, 0], ["Na", "1e", 0.5, 0.5, 0], ["Mg", "1f", 0, 0.5, 0.5], ["Pu", "1g", 0.5, 0, 0.5], ["S", "2m", 0.238, 0, 0.7197], ["S", "2n", 0.255, 0.5, 0.2747]], "relaxed_in": "r²SCAN", "starting_structure": "a calculated one from the Alexandria database"}, "values": {"sites": {"Na1": {"Vzz_1e21_V_per_m2": -0.34, "asymmetry": 0.12, "Vzz_axis": "along c", "isotope": "23Na", "quadrupole_coupling_size_MHz": 0.864, "highest_NQR_line_MHz": 0.433}, "Na2": {"Vzz_1e21_V_per_m2": -0.24, "asymmetry": 0.51, "Vzz_axis": "at 44° to its shortest bond (to S)", "isotope": "23Na", "quadrupole_coupling_size_MHz": 0.613, "highest_NQR_line_MHz": 0.319}, "Mg": {"Vzz_1e21_V_per_m2": 0.2, "asymmetry": 0.5, "isotope": "25Mg", "quadrupole_coupling_size_MHz": 0.984, "highest_NQR_line_MHz": 0.283}, "Pu": {"Vzz_1e21_V_per_m2": null}, "S1": {"Vzz_1e21_V_per_m2": 1.98, "asymmetry": 0.24, "isotope": "33S", "quadrupole_coupling_size_MHz": 3.33, "highest_NQR_line_MHz": 1.68}, "S2": {"Vzz_1e21_V_per_m2": 1.24, "asymmetry": 0.63, "isotope": "33S", "quadrupole_coupling_size_MHz": 2.08, "highest_NQR_line_MHz": 1.11}}}, "ground_state": {"method": "r²SCAN", "program": "dft", "energy_above_hull_meV_per_atom": 20, "magnetic_order": "antiferromagnetic"}, "notes_on_the_results": {"notes": ["In 10²¹ V/m², Vzz comes out as +13.4 (asymmetry 0.31) at Pu. That isn't given as a value, since the f shell may be partly filled, and this calculation can't be relied on for which of its orbitals are filled.", "The remaining notes are on the crystal's structure and ground state.", "The ground state's moments on plutonium are the spins alone, without the orbital moments that spin–orbit coupling brings. The real moments on plutonium, and their order, may be quite different, or they may vanish."]}, "run_times": {"this_property": ["r²SCAN single point with electric field gradients (16 atoms, 120 k-points, spin-polarised): 43 s on 16 vCPUs (Intel Xeon)."]}}